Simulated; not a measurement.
{"formula": "C12H13N5O2S", "space_group": "P-1", "property": "band gap", "method": {"name": "HSE06, without phonons or spin–orbit coupling, but for the values that name the coupling", "program": "dft", "known_error": ""}, "notes": ["Coordinates of k are in the reciprocal axes of the conventional cell."], "structure": {"cell": {"a": 5.696, "b": 9.569, "c": 12.122, "alpha": 90.76, "beta": 91.58, "gamma": 102.55}, "sites": [["C", "2i", 0.0414, 0.0803, 0.1559], ["C", "2i", 0.0276, 0.9583, 0.737], ["C", "2i", 0.0764, 0.9418, 0.3184], ["C", "2i", 0.0861, 0.484, 0.2336], ["C", "2i", 0.1466, 0.4221, 0.897], ["C", "2i", 0.2109, 0.0189, 0.1052], ["C", "2i", 0.207, 0.8946, 0.6839], ["C", "2i", 0.2444, 0.88, 0.2668], ["C", "2i", 0.2603, 0.3831, 0.3942], ["C", "2i", 0.3119, 0.9184, 0.16], ["C", "2i", 0.3049, 0.3156, 0.8981], ["C", "2i", 0.4519, 0.7638, 0.6553], ["H", "2i", -0.0199, 0.3832, 0.9399], ["H", "2i", 0.0273, 0.9142, 0.4023], ["H", "2i", 0.0188, 0.5134, 0.3963], ["H", "2i", 0.0382, 0.8413, 0.8863], ["H", "2i", 0.2366, 0.5256, 0.9332], ["H", "2i", 0.2633, 0.0485, 0.0221], ["H", "2i", 0.2085, 0.2131, 0.8626], ["H", "2i", 0.3251, 0.8031, 0.3106], ["H", "2i", 0.3581, 0.3002, 0.9835], ["H", "2i", 0.3974, 0.3636, 0.2451], ["H", "2i", 0.445, 0.8718, 0.12], ["H", "2i", 0.4312, 0.1293, 0.4943], ["H", "2i", 0.467, 0.3547, 0.852], ["O", "2i", 0.0866, 0.4447, 0.7822], ["O", "2i", 0.1961, 0.4398, 0.1605], ["N", "2i", 0.1262, 0.4701, 0.3453], ["N", "2i", 0.2961, 0.7866, 0.7288], ["N", "2i", 0.3, 0.9381, 0.5875], ["N", "2i", 0.4065, 0.3331, 0.3257], ["N", "2i", 0.4538, 0.8511, 0.5694], ["S", "2i", 0.2339, 0.3484, 0.5282]], "relaxed_in": "r²SCAN+rVV10", "starting_structure": "a measured one from the Crystallography Open Database"}, "values": {"band_gap_eV": 3.93, "gap_type": "direct", "valence_top_at": "zone-boundary point k = (0, 0.5, −0.5)", "conduction_bottom_at": "zone-boundary point k = (0, 0.5, −0.5)", "least_direct_gap_eV": 3.93, "band_gap_with_spin_orbit_eV": 3.93}, "ground_state": {"method": "r²SCAN+rVV10", "program": "dft", "energy_above_hull_meV_per_atom": 192, "band_gap_eV": 3.19, "magnetic_order": "none"}, "notes_on_the_results": {"notes": ["The valence bands are as high at a point near k = (−0.06, 0.4, 0.22), to within 0.01 eV.", "Spin–orbit coupling doesn't change the gap in r²SCAN on this structure, and so is taken not to change HSE06's."]}, "run_times": {"this_property": ["HSE06 single point with band energies (66 atoms, 12 k-points, bands at 5 k-points): 66 s on 32 vCPUs (Intel Xeon).", "r²SCAN single point, 2 runs (66 atoms): 19 s (16 k-points) and 37 s (60 k-points) on 16 vCPUs (Intel Xeon).", "r²SCAN single point with band energies, 2 runs (66 atoms, 16 k-points): 23 s (bands at 39 k-points) and 37 s (bands at 82 k-points) on 16 vCPUs (Intel Xeon).", "r²SCAN+SOC single point with band energies (66 atoms, 16 k-points, with a search for the band edges over many further k-points): 74 s on 16 vCPUs (Intel Xeon).", "Together these used 86 vCPU-minutes.", "Of these, the runs added for a study of the band edges with spin–orbit coupling (methods run: r²SCAN, r²SCAN+SOC) used 51 vCPU-minutes.", "A calculation may also rest on runs that weren't added for it."]}}